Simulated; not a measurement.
{"formula": "LuFeO3", "space_group": "P6_3cm", "property": "orbital make-up of the electronic states", "method": {"name": "r²SCAN+U (U = 2.5 eV on Fe), with Löwdin's projections of the states", "program": "our DFT code", "known_error": "In our tests on eleven compounds of Cr to Ni, VASP's U, which acts on other orbitals than our DFT code's, gave the d states 1 to 9 points more of the valence edge, in one made the lowest empty state another band's, and moved the d states' centre up by up to 0.4 eV and the anion's p down by up to 0.6 in the five where those were compared, while another choice of orbitals often changes a share by 10 to 60% of itself."}, "notes": ["Our DFT code projects the states on free atoms' orbitals, made orthogonal by Löwdin's method, and our own script averages over energy, so counts and shares are approximate.", "A shell's centre is the mean energy of the middle 80% of its filled states, over all its element's atoms, and its marks are the means around their 10% and 90% points. Its count includes its share of the bonds, so a formally empty shell has one too.", "What a shell has below the lowest energy that is counted, as in the 2s bands of N, O and F, is left out, so its count can be short.", "Energies are from the valence-band top, and states are counted down to −12 eV. A shell may have gaps between its marks, so its centre is a mean and needn't be a level. Weight in a distant band can pull a mark far out, and the centre too.", "The U lowers the filled states of the shell that it acts on and raises the empty ones, so these figures depend on its size.", "The shares of the highest filled and the lowest empty state are means over any states that are degenerate with them. Those within 0.3 eV can differ, since a flatter band nearby can outweigh that state.", "The rest of the states lies in shells that aren't named, such as most elements' outer s, or in no orbital, as between the atoms. Most metals' empty p shells aren't projected on, so their neighbours' counts and shares take in part of that weight.", "The d shell of Lu is wide enough to take in part of the neighbours' states, so its weight in the filled states can be too high.", "r²SCAN puts Lu's filled 4f levels too high, so their centre is too shallow, and their share of the highest filled states can be too high.", "These states are calculated without spin–orbit coupling, which would split Lu 4f.", "The remaining notes are on the crystal's structure and ground state.", "In our tests on oxides, the gap in r²SCAN with a U missed measured ones by 0.5 eV on average, and was about as often too wide as too narrow.", "r²SCAN+U can choose the wrong magnetic order, or give one to a crystal that really has none."], "caution": "The crystal's structure or ground state is in some doubt; see the notes after the results.", "values": {"filled_shells": {"Lu 5d": {"electrons_per_atom": 1.2, "centre_eV": -3.29, "lower_mark_eV": -5.3, "upper_mark_eV": -1.4}, "Lu 4f": {"electrons_per_atom": 14.0, "centre_eV": -2.02, "lower_mark_eV": -2.5, "upper_mark_eV": -1.5}, "Fe 3d": {"electrons_per_atom": 5.7, "centre_eV": -5.97, "lower_mark_eV": -7.1, "upper_mark_eV": -2.2}, "O 2p": {"electrons_per_atom": 5.1, "centre_eV": -2.84, "lower_mark_eV": -5.3, "upper_mark_eV": -0.9}}, "shares_within_0.3_eV_of_the_valence_band_top_percent": {"O 2p": 68, "Fe 3d": 20, "Lu 4f": 5, "Lu 5d": 2, "the rest": 4}, "shares_within_0.3_eV_of_the_conduction_band_bottom_percent": {"Fe 3d": 86, "O 2p": 10, "Lu 5d": 1, "the rest": 3}, "shares_of_the_highest_filled_state_percent": {"O 2p": 70, "Fe 3d": 20, "Lu 4f": 6, "Lu 5d": 1, "the rest": 3}, "shares_of_the_lowest_empty_state_percent": {"Fe 3d": 88, "O 2p": 8, "Lu 5d": 1, "the rest": 3}}, "structure": {"cell": {"a": 5.966, "c": 11.722}, "sites": [["Lu", "2a", 0, 0, 0], ["Lu", "4b", "1/3", "2/3", 0.0439], ["Fe", "6c", 0.334, 0, 0.2759], ["O", "2a", 0, 0, 0.3003], ["O", "4b", "1/3", "2/3", 0.2555], ["O", "6c", 0.3044, 0, 0.1105], ["O", "6c", 0.3621, 0, 0.4397]], "relaxed_in": "r²SCAN+U (U = 2.5 eV on Fe)", "starting_structure": "a calculated one from the Materials Project"}, "ground_state": {"method": "r²SCAN+U", "program": "our DFT code", "energy_above_hull_meV_per_atom": 0, "magnetic_order": "antiferromagnetic"}, "notes_on_the_results": {"notes": ["The remaining notes are on the crystal's structure and ground state.", "In rougher runs, whose k-points may differ, another magnetic order lies only 0.1 meV per Fe above the one that is given, and has a gap in r²SCAN+U that is about 0.3 eV narrower.", "A non-collinear magnetic order, of which none was calculated, is likely to be lower.", "In its magnetic order, a distortion shifts atoms by up to 0.02 Å, which is averaged out in the structure that is given."]}, "run_times": {"this_property": ["Our DFT code, r²SCAN+U single point with density of states (60 atoms, 45 k-points, 300-point k-mesh for the density of states, spin-polarised): 27 min on 16 vCPUs (AMD EPYC)."]}}